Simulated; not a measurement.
{"film": "Rh", "face": "Rh(100)", "precursor": "Rh(EtCp)(chd)", "co_reactants": ["H2O"], "abbreviations": {"EtCpH": "1-ethylcyclopentadiene, C7H10", "EtCp": "ethylcyclopentadienyl, C7H9", "chd": "1,3-cyclohexadiene, C6H8", "C6H6": "benzene, C6H6"}, "about": "A calculated cycle of thermal atomic layer deposition (ALD), in growth on one face of the film itself, so it says nothing of nucleation on another material. Its values are calculated, and use a measurement only where they say so. The precursor and the process may never have been tried, and volatility wasn't calculated. * marks an adsorbed species, (g) a gas and (s) a solid. Formulas show which atoms are joined, and no multiple bonds.", "caveat": "In rev-vdW-DF2's tests of this slab with Cl, CO and an adatom, a finer k-mesh than the energies' moved an energy of adsorption by up to 0.01 eV (0.6%), a wider cell (where the site was the same) by 0.007 eV (0.4%), and more held layers by 0.02 eV (1.1%), where the percentages are of those energies' mean size.", "series": ["Thermal ALD on Rh(100) with H2O, in which the metal's precursor changes", "Thermal ALD on Rh(100) from Rh(EtCp)(chd), in which the co-reactant changes", "Thermal ALD from Rh(EtCp)(chd) and H2O, in which the film or its face changes"], "conditions": "Rh(EtCp)(chd) at 10 Pa for 2 s, then H2O at 100 Pa for 10 s, each followed by 5 s in vacuum.", "method": {"slab": "The slab was cut from the crystal at rev-vdW-DF2's lattice (a = 3.811 Å), and is 7.6 Å thick, with its lowest 60% of atoms held. In rev-vdW-DF2 its surface energy is 14% above that of the lowest face that was tried, (111).", "dft": "Plane-wave PAW DFT in our DFT code. Each adsorbed fragment and each step was calculated alone on a slab about 11 to 14 Å wide. Learned potentials proposed poses and paths, and rev-vdW-DF2 gave the structures and the adsorbates' harmonic vibrations. r²SCAN+rVV10, optB88-vdW and RPBE are single points on those. optB88-vdW is close kin to rev-vdW-DF2, so their agreement shows little. RPBE has no dispersion, and can leave a molecule unbound on those structures, which acts as a false barrier to its landing, so its kinetics means little for bulky precursors.", "network": "The steps were listed by rule: the loss of each ligand, the scissions of small fragments, chosen transfers of H and of ligands, and the ways to volatile products. A step outside that list may be faster. A metal complex or silane that any of our cycles doses is taken only in the pose in which it lands, even where a step makes it on the face. Some have a form that is lower by 0.2 to about 2 eV, so such a step can be far too slow. A larger ligand breaks down only by the one or two routes that a rough search with the learned potential PET-MAD found easiest, and takes H in one order. That choice matters: for one Ru precursor, adding other cycles' carbon fragments cut the growth 7 to 600 times, and the precursor's own deposition thousands of times.", "rates": "Harmonic transition-state theory, on the adsorbates' own modes less a saddle's lowest, with those under 50 cm⁻¹ raised to that, and ideal gases with their full entropy. There's no tunnelling, and equivalent paths count once. Diffusion and a molecule's landing in its adsorbed state are assumed to have no barrier. An atom joins or leaves a solid, with no barrier, as a bare adatom. On a flat face a lone one usually lies well above the solid, so the last ligand may leave more easily at a real step or island. A metal atom can also do so with one of the face's O, as at a kink, and in a further run with one halogen. Either can give etching, which may or may not be real. Where DFT's layers of a compound film's own elements, or of Al or Zn, gather into islands, atoms also pass straight between those and the solids, which can speed etching as well as growth, though a step's values are a lone adatom's. Other atoms first have to leave theirs.", "simulation": "Our own mean-field rate equations, with 15 sites a nm² and nothing fitted to measurements, ran from the clean face for up to 100 cycles. Residues can go on building up for thousands, so even a growth that isn't marked as still changing may later fall, or stop. By-products never return, one with a metal, Si or B but no C or H leaves no faster than its vapour pressure in that functional allows (where it isn't also a reactant, and the calculated solids and 100 Pa of O2 can make it up; RPBE's is often many powers of ten above the others', and can give false etching), and the face keeps its structure. In a cycle, residues stay on top and block the face, and a solid that their chemical potentials favour is only noted. The precursor was also run by itself, on the steps that all its cycles on this face share, and once more with its metal's carbides, nitrides, oxides and phosphides free to grow and one atomic layer of the film within reach. Any carbon of its own can also become graphite, with no barrier, in a third such run, and in no other. In those three its own O, and its N except on a nitride, are crowded as its other fragments are. No other solid has a surface of its own, so the model can miss the growth of an oxide that ends a real window. The cycles ended sooner only where they repeated exactly, or were very slow to integrate. Any others are marked as still changing if their deposit varied by over 5% plus 0.005 atoms a nm² in the last 30, unless they swing. A swing's mean can depend on the time steps. Bare foreign adatoms that are under 1e-20 a site name no solid, unless the face also holds islands of them, or bare carbon chains.", "crowding": "A fragment's binding weakens as in DFT's layers of it, or of one with the same two or more atoms other than H, and steeply beyond the densest, which a small cell can make too sharp for a large ligand. Any other, and NH3, is raised by the layer's spreading pressure times its van der Waals footprint, and if it's volatile by at most its binding. Any attraction in DFT's layers is left out, unless single atoms gather into islands. A gas with a calculated vapour pressure counts as volatile above 1e-4 Pa, a sharp switch that can itself start or stop the growth. Only this cycle's own layers lend their curves, so another cycle on this face may crowd the same fragment differently. A molecule that may lie on top of the layer takes almost no room, so one that evaporates slowly can pile up past a layer. A metal complex's saddle is raised as its reactants are, and any other by the mean of its two sides. There are no hydrogen bonds between unlike species, so NH3 and H2O are hindered too much. In 5678 of our rev-vdW-DF2 calculations of a fragment or a saddle in a layer of another, made after this rule was chosen, the mean rise was 0.52 eV, and 0.80 eV by this rule, whose mean error was 0.50 eV (77% of the rises' mean size). 40% of those layers were of O, CO, Cl or F, and 75% on pure metals. A full layer can jam, since a step's products need their whole size in it, which can give a false lack of growth. Growth can be very sensitive to those sizes: making one residue 7% smaller cut one cycle's a hundredfold, and giving fragments that differ only in H their own sizes, in place of one, moved some onsets by over 200 K, in several functionals alike. The model also assumes that H crowds only H, that bare metal atoms crowd only each other, that a co-reactant's own O, N, halogen, Si, B, Al or Zn species crowd only each other (but for O beside a halide or oxide precursor), and that all the rest crowd each other. In DFT's layers those groups do crowd each other. The assumption stands in for a real layer's defects and for reactions on top of it, so the groups' amounts can add up to more than a real face holds. One further run has a single group. Where a layer was calculated in two cells, and its lone fragment binds more strongly in the wider one than in the narrower, that gain is left out, as is any smaller repulsion."}, "checks_against_measurements": ["This model missed our pass mark against published processes (70% of each outcome right, and temperatures within 50 K, better than guessing their median and 75% in order). So did an earlier version, whose cases guided its changes. It ran at its own doses, on flat faces, and is fitted to no case, but wasn't built blind to any. Growth counted, self-limited or not, at any temperature that the paper tried, unless one foreign solid stayed favoured. The figures are rev-vdW-DF2's. Its new cases are too few for a pass. Of 6 processes that grew the metal, it grew it in 3, but all of those are just old cases with one more dose. In 6 that grew an oxide or a nitride, it grew no metal, but nothing else either. For 7 precursors, its temperatures of decomposition were a mean 219 K from the published ones (42% of the absolute temperature; +162 K with its sign), or 120 K (23%; +40 K) if their carbon can become graphite, against 85 K for guessing their median. Many of the published ones are only upper bounds, and one is disputed. On the old cases, which are no test of the changes, it grew the metal in 19 of the 24 that did (RPBE in 4, and rev-vdW-DF2 in 2 if every adsorbate crowds every other), and wrongly in 3 of the 11 that didn't. It was off by 78 K (16%; +58 K) in 18 lowest reported temperatures of growth, against 47 K for guessing, and by 267 K (50%; +255 K) in 8 of decomposition, or 126 K (24%; +37 K) with graphite, against 86 K. Temperatures outside 50 to 650 °C count as those ends, and without graphite 9 of the 15 precursors didn't decompose below 650 °C. Most of the processes that grew the metal burn the ligands of Ru, Rh or Ir, and none confirms the model's growth from a chloride, or of a silicide or an aluminide.", "The model also missed our pass mark on published processes for Co, Cu, Ni, Pt, W and four nitrides, with no silicide or aluminide among them. They were listed beforehand, but the model was then changed after runs on closely related cycles, and a few weren't calculated. In rev-vdW-DF2 it grew the metal in 13 of 15 that did (7 if every adsorbate crowds every other, and 4 in RPBE), though two of those were only a Cu precursor's own decomposition. The count stayed at 13 until more of nitrogen's steps were added, which made it 14, but that came after these results had been seen, so the gain is no test. It grew the metal in just 2 of 12 more that had been set aside as poorer tests. It grew a conducting nitride in 2 of 10 that did, and only from 450 °C. Of 28 that gave an oxide, another nitride or nothing, it wrongly grew the conductor in 11 (4 with that crowding), and nothing in 14. With O₂ or O₃ as the only co-reactant, all 12 processes of Co, Cu, Ni and W really gave oxides, but it gave the metal in 7. It was off by a mean 122 K (23% of the absolute temperature; +89 K with its sign) in 11 lowest reported temperatures of growth, most of all on the nitrides, against 79 K for guessing their median. In 11 temperatures of decomposition, many only bounds and none on Cu or Ni, it was off by 264 K (51%; +264 K), or 135 K (26%; +84 K) with graphite, against 66 K. Those figures count as 650 °C the 2 that didn't grow below that, and the 7 that didn't decompose (1 with graphite).", "Against the tabulated enthalpies of 26 whole reactions of 12 precursors (halides, carbonyls and RuO₄), for each molecule of precursor, the mean absolute error was 1.57 eV (47% of the mean size) in rev-vdW-DF2, 1.59 (47%) in r²SCAN+rVV10, 1.94 (57%) in optB88-vdW and 1.76 (52%) in RPBE. Every one was too far uphill in every method, so the methods' spread doesn't show this error. VASP repeated three of them in all but RPBE, and was a further 0.05 to 0.36 eV uphill (2% to 13% of the error). In rev-vdW-DF2, 93 differences between them of over 0.3 eV (5.1 on average) were 15% off, and 95% had the right sign. So rev-vdW-DF2 missed our pass mark (0.5 eV and 15%). For 3 that burn two precursors' ligands, the mean absolute error was 5.53 eV (8.9% of the mean size) in rev-vdW-DF2, 4.46 (7.1%) in r²SCAN+rVV10, 5.67 (9.1%) in optB88-vdW and 4.88 (7.8%) in RPBE. So rev-vdW-DF2 missed our pass mark (the same).", "Against 15 barriers of small molecules on Ru, Rh, Ir and NiAl, derived from measurements (three are those of functionals that match molecular beams, one of them RPBE), the mean absolute error was 0.41 eV (46% of the mean size) in rev-vdW-DF2, 0.50 (55%) in r²SCAN+rVV10, 0.35 (39%) in optB88-vdW and 0.16 (18%) in RPBE. On average rev-vdW-DF2 put the 7 from the gas 0.56 eV (77%) too low, the 5 splittings on the surface 0.29 eV (31%) too low and the 3 recombinations 0.28 eV (22%) too high. In rev-vdW-DF2, 29 differences between them of over 0.2 eV (0.87 on average) were 58% off, and 86% had the right sign. So rev-vdW-DF2 missed our pass mark (0.2 eV and 25%, with differences under 50% off and 85% right in sign). RPBE met it. Trends between faces are barely tested. No measured case had a halogen, a precursor or a large ligand, or was on Mo or a silicide.", "Against 9 binding energies of H, O and small molecules on Ru, Rh and Ir, derived from measurements, the mean absolute error was 0.33 eV (29% of the mean size) in rev-vdW-DF2, 0.49 (43%) in r²SCAN+rVV10, 0.33 (29%) in optB88-vdW and 0.29 (25%) in RPBE. In rev-vdW-DF2, all of them were too strong. RPBE's error is mostly that of NH₃ and two alkanes, which it binds too weakly or not at all. In rev-vdW-DF2, 7 differences between them of over 0.2 eV (0.61 on average) were 25% off, and 100% had the right sign. So rev-vdW-DF2 missed our pass mark (0.2 eV and 25%, with differences under 50% off and 85% right in sign). Trends between faces are barely tested. No measured case had a halogen, a precursor or a large ligand, or was on Mo or a compound."], "this_network": {"fragments": 98, "steps": {"with a saddle": 128, "with no saddle on their lowest proposed path": 1, "with an estimated top": 4}, "layers": 12}, "how_steps_are_given": "Each functional's list is the reaction energy and the barrier (electronic, in eV), and log10 of the rate constant per second at 200, 300 and 400 °C. All are for the bare face, and count from reactants that lie apart, so crowding changes them. A rate is the constant times each reactant's coverage, and a landing's is for one site at its dose's pressure. The bonds and the prefactor are rev-vdW-DF2's, and the prefactor goes with the electronic barrier at 300 °C. The lists of fastest steps rank only scissions, chosen transfers and desorption, and not additions or most other reverse steps, which may be faster.", "cycle": {"simulation": "rev-vdW-DF2's at 325 °C", "outcome": "self-limited growth", "its last cycle's balance for each Rh atom, to two figures, without traces but with side reactions, which an endless supply of gas can make huge": "Rh(EtCp)(chd)(g) + 14 H2O(g) → Rh(s) + C6H6(g) + 6.7 CO2(g) + 0.29 CO(g) + 19 H2(g)", "route": "One closed route along that cycle's net flows, for one unit of Rh. Others run beside it, so its net reaction needn't be the balance.", "net": {"reaction": "Rh(EtCp)(chd)(g) + 14 H2O(g) → Rh(s) + C6H6(g) + 7 CO2(g) + 39/2 H2(g)", "electronic energy, and free energy at 200, 300 and 400 °C with each gas at 1 bar, in eV": {"rev-vdW-DF2": [6.53, -3.52, -4.89, -6.31], "r²SCAN+rVV10": [8.14, -1.91, -3.27, -4.69], "optB88-vdW": [5.66, -4.39, -5.76, -7.18], "RPBE": [5.68, -4.37, -5.74, -7.16]}, "agreement": "The functionals agree on the sign at 300 °C, where they differ by up to 2.49 eV, or 51% of its mean size.", "by_other_methods": {"about": "Enthalpy at 298 K, partly from measurement. The gases and the solid's free atoms are in each method, in Gaussians, with rev-vdW-DF2's vibrations. The atoms condense by their elements' measured enthalpies of sublimation (CRC Handbook, 2000), and a compound forms from its elements in rev-vdW-DF2. It has no spin–orbit coupling, whose lowering of a heavy atom would put deposition further downhill. No rate or simulation uses it. Against the tabulated enthalpies of 12 reductions of gaseous halides and oxides by H₂, the mean absolute error was 0.46 eV (20% of the mean size) in ωB97M-V, 0.55 (23%) in ωB97M(2) and 0.35 (15%) in CCSD(T). So ωB97M-V missed our pass mark (0.5 eV and 15%). On the 26 reactions by which the slabs' methods were checked, the mean absolute error was 0.72 eV (21% of the mean size) in ωB97M-V, 0.85 (25%) in ωB97M(2) and 0.32 (9.4%) in CCSD(T). On the 3 that burn ligands, the mean absolute error was 1.68 eV (2.7% of the mean size) in ωB97M-V, 1.68 (2.7%) in ωB97M(2) and 0.32 (2.1%) in CCSD(T) (on the 1 that gave a value). No scored case had Rh or Ir.", "enthalpy_at_25_°C_eV": {"CCSD(T)": 6.02, "ωB97M-V": 5.53, "ωB97M(2)": 5.74}}}, "doses": [{"dose": "Rh(EtCp)(chd)", "sum": "Rh(EtCp)(chd)(g) → Rh(s) + C6H6(g) + CCHCHCHC* + 7/2 H2(g) + CHC*", "steps": [{"step": "Rh(EtCp)(chd)(g) → Rh(EtCp)(chd)*", "rev-vdW-DF2": [-1.87, 0.0, 3.7, 3.6, 3.6], "r²SCAN+rVV10": [-2.33, 0.0, 3.7, 3.6, 3.6], "optB88-vdW": [-1.86, 0.0, 3.7, 3.6, 3.6], "RPBE": [0.2, 0.2, -2.8, -2.4, -2.1]}, {"step": "Rh(EtCp)(chd)* → Rh(cyclo[C(CHCH3)CHCHCHCH])(chd)* + H*", "rev-vdW-DF2": [-3.17, 0.27, 10.9, 11.3, 11.5], "r²SCAN+rVV10": [-3.58, 0.23, 11.4, 11.6, 11.8], "optB88-vdW": [-3.04, 0.35, 10.0, 10.5, 10.9], "RPBE": [-1.83, 0.38, 9.8, 10.3, 10.7], "bonds_at_the_saddle": "C–H 1.40 Å", "log10_prefactor": 13.6}, {"step": "Rh(cyclo[C(CHCH3)CHCHCHCH])(chd)* → Rh(chd)* + cyclo[C(CHCH3)CHCHCHCH]*", "note": "Its top is the highest of several saddles.", "rev-vdW-DF2": [-0.14, 7.7, 8.6, 9.2], "r²SCAN+rVV10": [-0.11, 0.56, 6.9, 7.9, 8.6], "optB88-vdW": [-0.19, 0.43, 8.2, 9.0, 9.6], "RPBE": [-0.35, 0.41, 8.4, 9.2, 9.7], "bonds_at_the_saddle": "Rh–C 2.36 Å", "log10_prefactor": 12.8}, {"step": "Rh(chd)* → Rh(cyclo[CH2CHCHCHCHCH])* + H*", "rev-vdW-DF2": [-0.57, 0.77, 5.8, 7.1, 8.0], "r²SCAN+rVV10": [-0.71, 0.79, 5.7, 7.0, 7.9], "optB88-vdW": [-0.49, 0.83, 5.2, 6.6, 7.6], "RPBE": [-0.19, 0.74, 6.2, 7.4, 8.3], "bonds_at_the_saddle": "C–H 1.45 Å", "log10_prefactor": 13.9}, {"step": "Rh(cyclo[CH2CHCHCHCHCH])* → Rh* + cyclo[CH2CHCHCHCHCH]*", "rev-vdW-DF2": [-0.18, 0.28, 9.4, 10.0, 10.4], "r²SCAN+rVV10": [-0.13, 0.3, 9.2, 9.8, 10.2], "optB88-vdW": [-0.21, 0.25, 9.7, 10.2, 10.6], "RPBE": [-0.29, 0.24, 9.8, 10.3, 10.7], "bonds_at_the_saddle": "Rh–C 3.33 Å", "log10_prefactor": 12.4}, {"step": "cyclo[C(CHCH3)CHCHCHCH]* → cyclo[C(CHCH2)CHCHCHCH]* + H*", "rev-vdW-DF2": [-0.33, 0.39, 9.8, 10.3, 10.7], "r²SCAN+rVV10": [-0.42, 0.36, 10.1, 10.6, 10.9], "optB88-vdW": [-0.26, 0.49, 8.8, 9.5, 9.9], "RPBE": [-0.12, 0.58, 7.8, 8.7, 9.2], "bonds_at_the_saddle": "C–H 1.48 Å", "log10_prefactor": 13.8}, {"step": "cyclo[C(CHCH2)CHCHCHCH]* → cyclo[C(CHCH)CHCHCHCH]* + H*", "rev-vdW-DF2": [0.02, 0.51, 8.8, 9.5, 10.0], "r²SCAN+rVV10": [-0.06, 0.47, 9.1, 9.8, 10.2], "optB88-vdW": [0.1, 0.6, 7.8, 8.7, 9.3], "RPBE": [0.15, 0.63, 7.4, 8.4, 9.0], "bonds_at_the_saddle": "C–H 1.62 Å", "log10_prefactor": 13.9}, {"step": "cyclo[C(CHCH)CHCHCHCH]* → CHCHCHCHCCHCH*", "rev-vdW-DF2": [0.38, 1.03, 2.5, 4.4, 5.7], "r²SCAN+rVV10": [0.31, 1.04, 2.4, 4.3, 5.6], "optB88-vdW": [0.37, 1.08, 2.0, 4.0, 5.3], "RPBE": [0.39, 1.07, 2.1, 4.1, 5.4], "bonds_at_the_saddle": "C–C 2.01 Å", "log10_prefactor": 13.4}, {"step": "cyclo[CH2CHCHCHCHCH]* → C6H6* + H*", "rev-vdW-DF2": [-0.82, 0.22, 10.7, 11.0, 11.2], "r²SCAN+rVV10": [-0.93, 0.18, 11.1, 11.3, 11.5], "optB88-vdW": [-0.77, 0.28, 10.1, 10.5, 10.8], "RPBE": [-0.71, 0.29, 10.0, 10.4, 10.7], "bonds_at_the_saddle": "C–H 1.22 Å", "log10_prefactor": 12.9}, {"step": "CHCHCHCHCCHCH* → CHCHCCHCHCHC* + H*", "rev-vdW-DF2": [-0.17, 0.56, 9.3, 10.1, 10.7], "r²SCAN+rVV10": [-0.25, 0.55, 9.3, 10.1, 10.7], "optB88-vdW": [-0.06, 0.67, 8.1, 9.1, 9.8], "RPBE": [-0.08, 0.64, 8.4, 9.4, 10.0], "bonds_at_the_saddle": "C–H 1.49 Å", "log10_prefactor": 15.0}, {"step": "CHCHCCHCHCHC* → CCHCHCHC* + C2H2*", "rev-vdW-DF2": [-0.16, 1.15, 1.5, 3.5, 5.0], "r²SCAN+rVV10": [-0.28, 1.15, 1.5, 3.5, 5.0], "optB88-vdW": [-0.13, 1.17, 1.3, 3.4, 4.9], "RPBE": [-0.19, 1.14, 1.6, 3.7, 5.1], "bonds_at_the_saddle": "C–C 2.00 Å", "log10_prefactor": 13.7}, {"step": "C6H6* → C6H6(g)", "rev-vdW-DF2": [2.91, 2.91, -13.9, -8.6, -4.8], "r²SCAN+rVV10": [3.36, 3.36, -18.7, -12.5, -8.2], "optB88-vdW": [2.76, 2.76, -12.3, -7.2, -3.7], "RPBE": [1.21, 1.21, 4.2, 6.4, 7.9], "log10_prefactor": 17.0}, {"step": "C2H2* → CHC* + H*", "rev-vdW-DF2": [0.09, 0.79, 6.3, 7.5, 8.4], "r²SCAN+rVV10": [-0.01, 0.75, 6.7, 7.9, 8.7], "optB88-vdW": [0.17, 0.86, 5.4, 6.9, 7.9], "RPBE": [0.16, 0.84, 5.7, 7.1, 8.1], "bonds_at_the_saddle": "C–H 1.54 Å", "log10_prefactor": 14.5}, {"step": "2 H* → H2*, with no saddle by assumption", "times": "7/2", "note": "Many starts of H2* fell apart as they relaxed on the learned potential PET-MAD, so the simulation lets it split and rejoin with no saddle, beside any path that has one. DFT didn't test that.", "reaction_energy_eV": {"rev-vdW-DF2": 0.99, "r²SCAN+rVV10": 1.2, "optB88-vdW": 0.89, "RPBE": 0.8}}, {"step": "H2* → H2(g)", "times": "7/2", "rev-vdW-DF2": [0.05, 0.05, 11.3, 11.2, 11.2], "r²SCAN+rVV10": [0.08, 0.08, 11.0, 11.0, 11.0], "optB88-vdW": [0.07, 0.07, 11.1, 11.1, 11.1], "RPBE": [-0.05, 0.0, 12.4, 12.1, 11.9], "log10_prefactor": 11.7}, {"step": "Rh* → Rh(s)", "reaction_energy_eV": {"rev-vdW-DF2": -0.83, "r²SCAN+rVV10": -0.84, "optB88-vdW": -0.76, "RPBE": -0.67}}]}, {"dose": "H2O", "sum": "CCHCHCHC* + 14 H2O(g) + CHC* → 7 CO2(g) + 16 H2(g)", "steps": [{"step": "CCHCHCHC* → CHCHCHC* + C*", "rev-vdW-DF2": [-0.36, 1.26, 0.3, 2.6, 4.2], "r²SCAN+rVV10": [-0.42, 1.39, -1.1, 1.4, 3.2], "optB88-vdW": [-0.25, 1.26, 0.4, 2.6, 4.2], "RPBE": [-0.29, 1.15, 1.5, 3.5, 5.0], "bonds_at_the_saddle": "C–C 2.04 Å", "log10_prefactor": 13.7}, {"step": "CHCHCHC* → CCHCHC* + H*", "rev-vdW-DF2": [-0.41, 0.32, 11.2, 11.6, 12.0], "r²SCAN+rVV10": [-0.52, 0.28, 11.6, 12.0, 12.2], "optB88-vdW": [-0.32, 0.41, 10.3, 10.8, 11.3], "RPBE": [-0.34, 0.38, 10.6, 11.1, 11.5], "bonds_at_the_saddle": "C–H 1.48 Å", "log10_prefactor": 14.4}, {"step": "CCHCHC* → CHCHC* + C*", "rev-vdW-DF2": [0.09, 1.32, -0.6, 1.8, 3.5], "r²SCAN+rVV10": [-0.02, 1.3, -0.4, 1.9, 3.6], "optB88-vdW": [0.11, 1.35, -0.9, 1.6, 3.3], "RPBE": [0.13, 1.38, -1.2, 1.3, 3.0], "bonds_at_the_saddle": "C–C 1.78 Å", "log10_prefactor": 13.4}, {"step": "CHCHC* → C2H2* + C*", "rev-vdW-DF2": [-1.18, 0.28, 10.6, 11.0, 11.3], "r²SCAN+rVV10": [-1.29, 0.26, 10.9, 11.2, 11.5], "optB88-vdW": [-1.09, 0.41, 9.1, 9.8, 10.3], "RPBE": [-1.07, 0.4, 9.3, 10.0, 10.4], "bonds_at_the_saddle": "C–C 1.74 Å", "log10_prefactor": 13.5}, {"step": "C2H2* → CHC* + H*", "values": "as above"}, {"step": "H2O(g) → H2O*", "times": "14", "rev-vdW-DF2": [-0.52, 0.0, 5.3, 5.2, 5.2], "r²SCAN+rVV10": [-0.65, 0.0, 5.3, 5.2, 5.2], "optB88-vdW": [-0.53, 0.0, 5.3, 5.2, 5.2], "RPBE": [-0.12, 0.0, 4.3, 4.3, 4.4]}, {"step": "CHC* → CH* + C*", "times": "2", "rev-vdW-DF2": [-0.84, 1.13, 1.2, 3.2, 4.6], "r²SCAN+rVV10": [-0.97, 1.11, 1.4, 3.4, 4.8], "optB88-vdW": [-0.72, 1.21, 0.3, 2.5, 4.0], "RPBE": [-0.74, 1.21, 0.4, 2.5, 4.1], "bonds_at_the_saddle": "C–C 1.92 Å", "log10_prefactor": 13.1}, {"step": "CH* → C* + H*", "times": "2", "rev-vdW-DF2": [-0.2, 0.64, 7.6, 8.6, 9.3], "r²SCAN+rVV10": [-0.31, 0.61, 8.0, 9.0, 9.6], "optB88-vdW": [-0.14, 0.74, 6.7, 7.8, 8.7], "RPBE": [-0.11, 0.73, 6.7, 7.9, 8.7], "bonds_at_the_saddle": "C–H 1.39 Å", "log10_prefactor": 14.3}, {"step": "2 H* → H2*, with no saddle by assumption", "times": "16", "values": "as above"}, {"step": "H2* → H2(g)", "times": "16", "values": "as above"}, {"step": "CO2* → CO2(g)", "times": "7", "rev-vdW-DF2": [0.43, 0.43, 11.8, 12.6, 13.1], "r²SCAN+rVV10": [0.75, 0.75, 8.4, 9.8, 10.7], "optB88-vdW": [0.4, 0.4, 12.2, 12.9, 13.1], "RPBE": [-0.47, 0.0, 13.0, 13.1, 13.1], "log10_prefactor": 16.4}, {"step": "H2O* + O* → 2 OH*", "times": "14", "rev-vdW-DF2": [-0.34, 0.0, 11.4, 11.2, 11.1], "r²SCAN+rVV10": [-0.41, 0.0, 11.3, 11.2, 11.0], "optB88-vdW": [-0.37, 0.0, 11.6, 11.4, 11.2], "RPBE": [-0.29, 0.0, 10.9, 10.8, 10.7], "bonds_at_the_saddle": "O–H 1.03 Å, H–O 1.56 Å", "log10_prefactor": 11.2}, {"step": "OH* → H* + O*", "times": "28", "rev-vdW-DF2": [0.03, 0.86, 5.6, 6.9, 7.8], "r²SCAN+rVV10": [-0.03, 0.95, 4.7, 6.1, 7.2], "optB88-vdW": [0.06, 0.92, 5.0, 6.4, 7.4], "RPBE": [0.17, 0.95, 4.6, 6.1, 7.1], "bonds_at_the_saddle": "O–H 1.44 Å", "log10_prefactor": 14.5}, {"step": "C* + O* → CO*", "times": "7", "rev-vdW-DF2": [-0.24, 1.76, -6.1, -2.8, -0.5], "r²SCAN+rVV10": [-0.05, 1.95, -8.1, -4.5, -2.0], "optB88-vdW": [-0.37, 1.76, -6.1, -2.8, -0.5], "RPBE": [-0.64, 1.67, -5.1, -2.0, 0.2], "bonds_at_the_saddle": "C–O 1.87 Å", "log10_prefactor": 12.6}, {"step": "CO* + O* → CO2*", "times": "7", "rev-vdW-DF2": [0.68, 0.94, 2.1, 3.9, 5.1], "r²SCAN+rVV10": [0.67, 1.07, 0.8, 2.8, 4.1], "optB88-vdW": [0.71, 0.95, 2.0, 3.8, 5.0], "RPBE": [0.76, 0.96, 2.0, 3.7, 5.0], "bonds_at_the_saddle": "O–C 1.75 Å", "log10_prefactor": 12.1}]}]}, "competing_reactions": {"fastest_steps_of_each_reactant_and_ligand": {"Rh(EtCp)(chd)*": [{"step": "Rh(EtCp)(chd)* + H* → Rh(chd)* + EtCpH*", "note": "Its top isn't a converged saddle, but is held where a learned potential's was.", "rev-vdW-DF2": [-2.09, 0.23, 11.5, 11.8, 12.1], "r²SCAN+rVV10": [-2.25, 0.23, 11.4, 11.8, 12.0], "optB88-vdW": [-2.1, 0.26, 11.1, 11.5, 11.8], "RPBE": [-1.21, 0.25, 11.2, 11.6, 11.9], "log10_prefactor": 13.8}, {"step": "Rh(EtCp)(chd)* → Rh(cyclo[C(CHCH3)CHCHCHCH])(chd)* + H*", "values": "as above"}, {"step": "Rh(EtCp)(chd)* → Rh(EtCp)* + chd*", "note": "Its top isn't a converged saddle, but is held where a learned potential's was.", "rev-vdW-DF2": [-2.67, 0.19, 10.8, 11.1, 11.3], "r²SCAN+rVV10": [-2.88, 0.2, 10.7, 11.0, 11.2], "optB88-vdW": [-2.7, 0.15, 11.2, 11.5, 11.6], "RPBE": [-2.22, 0.3, 9.7, 10.2, 10.5], "log10_prefactor": 12.8}, {"step": "Rh(EtCp)(chd)* → Rh(EtCp)(chd)(g)", "rev-vdW-DF2": [1.87, 1.87, -2.5, 1.0, 3.4], "r²SCAN+rVV10": [2.33, 2.33, -7.5, -3.1, -0.1], "optB88-vdW": [1.86, 1.86, -2.4, 1.0, 3.4], "RPBE": [-0.2, 0.0, 13.0, 13.1, 13.1], "log10_prefactor": 17.4}], "H2O*": [{"step": "H2O* + O* → 2 OH*", "values": "as above"}, {"step": "H2O* → H2O(g)", "rev-vdW-DF2": [0.52, 0.52, 9.7, 10.5, 11.0], "r²SCAN+rVV10": [0.65, 0.65, 8.3, 9.3, 10.0], "optB88-vdW": [0.53, 0.53, 9.6, 10.4, 10.9], "RPBE": [0.12, 0.12, 13.0, 13.1, 13.1], "log10_prefactor": 15.0}, {"step": "H2O* → OH* + H*", "rev-vdW-DF2": [-0.31, 0.62, 7.2, 7.9, 8.5], "r²SCAN+rVV10": [-0.44, 0.6, 7.4, 8.2, 8.7], "optB88-vdW": [-0.31, 0.66, 6.7, 7.6, 8.2], "RPBE": [-0.12, 0.86, 4.6, 5.8, 6.7], "bonds_at_the_saddle": "O–H 1.33 Å", "log10_prefactor": 13.4}], "(EtCp)*": [{"step": "(EtCp)* → cyclo[C(CHCH3)CHCHCHCH]* + H*", "rev-vdW-DF2": [-0.44, 0.23, 11.0, 11.3, 11.4], "r²SCAN+rVV10": [-0.57, 0.17, 11.7, 11.8, 11.9], "optB88-vdW": [-0.4, 0.3, 10.3, 10.6, 10.9], "RPBE": [-0.15, 0.46, 8.5, 9.2, 9.7], "bonds_at_the_saddle": "C–H 1.39 Å", "log10_prefactor": 13.2}], "chd*": [{"step": "chd* → cyclo[CH2CHCHCHCHCH]* + H*", "rev-vdW-DF2": [-0.64, 0.18, 12.1, 12.3, 12.4], "r²SCAN+rVV10": [-0.72, 0.16, 12.3, 12.5, 12.6], "optB88-vdW": [-0.59, 0.25, 11.3, 11.6, 11.9], "RPBE": [-0.49, 0.29, 10.9, 11.3, 11.6], "bonds_at_the_saddle": "C–H 1.44 Å", "log10_prefactor": 13.9}, {"step": "chd* → chd(g)", "rev-vdW-DF2": [2.68, 2.68, -10.4, -5.4, -2.0], "r²SCAN+rVV10": [3.12, 3.12, -15.1, -9.3, -5.3], "optB88-vdW": [2.59, 2.59, -9.4, -4.6, -1.3], "RPBE": [1.02, 1.02, 7.3, 9.2, 10.5], "log10_prefactor": 18.1}]}, "the_precursor_alone": {"about": "One dose and purge of the precursor on the clean face at 400 °C, in rev-vdW-DF2's simulation.", "gases_given_off_less_taken_up_per_nm2": {"H2(g)": 10, "Rh(EtCp)(chd)(g)": -2.0, "C6H6(g)": 1.8}, "left_on_each_nm2": {"C*": 7.5, "CCHCHCC*": 1.3, "CCCHCHCC*": 0.18, "CCHCHC*": 0.08}, "one_of_its_routes": "Rh(EtCp)(chd)(g) → Rh(s) + C6H6(g) + CCHCHCC* + 9/2 H2(g) + 2 C*", "steps": [{"step": "Rh(EtCp)(chd)(g) → Rh(EtCp)(chd)*", "values": "as above"}, {"step": "Rh(EtCp)(chd)* → Rh(cyclo[C(CHCH3)CHCHCHCH])(chd)* + H*", "values": "as above"}, {"step": "Rh(cyclo[C(CHCH3)CHCHCHCH])(chd)* → Rh(chd)* + cyclo[C(CHCH3)CHCHCHCH]*", "values": "as above"}, {"step": "Rh(chd)* → Rh(cyclo[CH2CHCHCHCHCH])* + H*", "values": "as above"}, {"step": "Rh(cyclo[CH2CHCHCHCHCH])* → Rh* + cyclo[CH2CHCHCHCHCH]*", "values": "as above"}, {"step": "cyclo[C(CHCH3)CHCHCHCH]* → cyclo[C(CHCH2)CHCHCHCH]* + H*", "values": "as above"}, {"step": "cyclo[C(CHCH2)CHCHCHCH]* → cyclo[C(CHCH)CHCHCHCH]* + H*", "values": "as above"}, {"step": "cyclo[C(CHCH)CHCHCHCH]* → CHCHCHCHCCHCH*", "values": "as above"}, {"step": "cyclo[CH2CHCHCHCHCH]* → C6H6* + H*", "values": "as above"}, {"step": "CHCHCHCHCCHCH* → CHCHCCHCHCHC* + H*", "values": "as above"}, {"step": "CHCHCCHCHCHC* → CCHCHCHC* + C2H2*", "values": "as above"}, {"step": "C6H6* → C6H6(g)", "values": "as above"}, {"step": "CCHCHCHC* → CHCHCHC* + C*", "values": "as above"}, {"step": "CHCHCHC* → CCHCHC* + H*", "values": "as above"}, {"step": "C2H2* → CHC* + H*", "values": "as above"}, {"step": "CHC* → C2* + H*", "rev-vdW-DF2": [0.84, 1.5, -1.5, 1.1, 2.9], "r²SCAN+rVV10": [0.73, 1.49, -1.4, 1.2, 3.0], "optB88-vdW": [0.82, 1.49, -1.4, 1.1, 3.0], "RPBE": [0.9, 1.55, -2.1, 0.6, 2.5], "bonds_at_the_saddle": "C–H 1.63 Å", "log10_prefactor": 14.3}, {"step": "C2* → 2 C*", "rev-vdW-DF2": [-1.88, 0.79, 4.3, 5.7, 6.7], "r²SCAN+rVV10": [-2.01, 0.79, 4.3, 5.7, 6.7], "optB88-vdW": [-1.68, 0.91, 3.0, 4.6, 5.8], "RPBE": [-1.75, 0.85, 3.7, 5.2, 6.3], "bonds_at_the_saddle": "C–C 1.80 Å", "log10_prefactor": 12.7}, {"step": "CCHCHC* + C* → CCHCHCC*", "rev-vdW-DF2": [1.08, 1.94, -7.7, -4.1, -1.5], "r²SCAN+rVV10": [1.31, 2.1, -9.3, -5.5, -2.7], "optB88-vdW": [0.9, 1.89, -7.1, -3.6, -1.1], "RPBE": [0.89, 1.88, -7.0, -3.5, -1.1], "bonds_at_the_saddle": "C–C 1.81 Å", "log10_prefactor": 13.0}, {"step": "2 H* → H2*, with no saddle by assumption", "times": "9/2", "values": "as above"}, {"step": "H2* → H2(g)", "times": "9/2", "values": "as above"}, {"step": "Rh* → Rh(s)", "values": "as above"}]}, "by_thermodynamics": {"about": "Each reactant's most favourable overall reaction by itself or with the film, whatever its rate, among the calculated solids and this network's gases, by rev-vdW-DF2's free energy at 300 °C.", "Rh(EtCp)(chd)": {"reaction": "Rh(EtCp)(chd)(g) → Rh(s) + 35/4 C(s) + 17/4 CH4(g)", "electronic energy, and free energy at 200, 300 and 400 °C with each gas at 1 bar, in eV": {"rev-vdW-DF2": [-5.1, -7.24, -7.64, -8.02], "r²SCAN+rVV10": [-5.25, -7.4, -7.79, -8.17], "optB88-vdW": [-5.29, -7.44, -7.83, -8.21], "RPBE": [-4.25, -6.39, -6.79, -7.17]}, "agreement": "The functionals agree on the sign at 300 °C, where they differ by up to 1.04 eV, or 14% of its mean size."}, "H2O": "none"}, "decomposition_in_the_gas": {"method": "Single points in Gaussian bases in our DFT code, on PBE0-D3(BJ) structures, for the single steps that a search with the learned potential OrbMol-v2 found likeliest. Saddles have transition-state theory's rates, and bonds that break without one a ceiling, from rejoining at every collision. The rates are for 10 Pa of the vapour in 100 Pa of N2, and are forward ones alone, so less is lost where the products rejoin. Surfaces, chains and routes of several steps aren't counted, and can be far faster. Against 5 measured rates of silanes' and aluminium alkyls' eliminations at high pressure, the rates were off by a mean factor of 18.1 in ωB97M-V, 19.8 in PBE0-D3(BJ) and 86.0 in r²SCAN-D4. As free-energy barriers, in ωB97M-V, 8 differences between them of over 0.2 eV (0.68 on average) were 29% off, and 100% had the right sign. So ωB97M-V missed our pass mark (tenfold, with differences under 50% off and 85% right in sign). No transition metal's rate was checked, nor the slowing at low pressure. These rates aren't in the simulation.", "Rh(EtCp)(chd)": {"fastest_at_400_°C": "Rh(EtCp)(chd) → Rh(EtCp) + chd", "doubts": ["A cyclic diene can pass its hydrogens to the metal and on to another ligand, or lose them as H2, in several steps, which the total lacks.", "Some of these results are doubtful; see the notes after them."], "log10 of a ceiling on the calculated channels' forward rate per second at 200, 300 and 400 °C": {"ωB97M-V": [-13.1, -7.1, -2.9], "PBE0-D3(BJ)": [-15.3, -8.9, -4.4], "r²SCAN-D4": [-17.5, -10.7, -6.0], "ωB97M(2)": [-20.3, -13.0, -7.9], "CCSD(T)": [-18.8, -11.8, -6.9]}, "notes_on_the_results": {"doubts": ["The fastest channel, Rh(EtCp)(chd) → Rh(EtCp) + chd, needs a change of spin, so its real rate may be lower by many powers of ten.", "ωB97M-V's energy of Rh(EtCp)(chd) → Rh(EtCp) + chd is 52 kJ/mol below CCSD(T)'s 373 (both electronic), so the main value is unsure."]}}, "H2O": {"fastest_at_400_°C": "H2O → OH + H", "log10 of a ceiling on the calculated channels' forward rate per second at 200, 300 and 400 °C": {"ωB97M-V": [-45.4, -36.0, -29.4], "PBE0-D3(BJ)": [-44.1, -35.0, -28.5], "r²SCAN-D4": [-44.1, -34.9, -28.5], "ωB97M(2)": [-45.7, -36.3, -29.6], "CCSD(T)": [-45.7, -36.3, -29.6]}}}}, "simulated_growth": {"about": "Simulated every 25 °C. Growth is the metal's atoms a nm² in the last cycle, and counts from 0.15. It's unlimited, as in chemical vapour deposition, if it's over 30 or if a dose of the precursor by itself still deposits over a quarter as much after 200 to 1,900 s of it, on the shared steps, which lack any traps or routes that this cycle's add. That deposit may then still be changing, by tenfold or more. What one reactant deposits otherwise is named at about that share, and etching is a net loss of the metal. Such rates assume an endless supply of gas. Self-limited growth needn't be saturated, since the cycle may clear the residues that stop a reactant by itself. A window is where growth is self-limited, the metal's share of the deposit is within 9 at.% of the film's, the precursor doesn't go on depositing with its residues, and no foreign solid is named. One is named only if it's favoured at the end of every dose (in unlimited growth, of the precursor's), among the elements and the incomplete set of compounds, nearly all binary, that were calculated. The face also has to hold over one atom a nm² of each of its foreign elements, even if only in whole ligands, so a solid may be favoured within a window too. Of several, the one that gains most for each of its atoms is named, though another may be more stable. Where the cycles swing, and no solid passes that test in all of them, one that passes it in over half of them is named. All four functionals put every checked deposition from a halide, a carbonyl or RuO4 too far uphill, by about half of its enthalpy's mean size, so a lack of growth, or etching, may be false even where they agree.", "doubt": "The precursor's carbon has no sink in the model's main runs, so any that stays shuts the face, and limits the growth by assumption. A lack of deposition by the precursor alone, or a window's upper end, is therefore no sign that it's stable. In the other limit, if its carbon can also become graphite with no barrier, which may be too easy, the precursor alone first goes on depositing at 275 °C in rev-vdW-DF2. Only bare C atoms and chains become graphite, so any other fragments can jam the face, and delay that by over 100 K. Near or below the simulated amounts of O*, DFT's layers rebuild the face or react, so their saturation is unsure, and a real face may go on reacting. Whether rev-vdW-DF2 has a window rests on which adsorbates are assumed to crowd each other.", "rev-vdW-DF2": {"outcomes": {"50 to 200 °C": "no growth of Rh, with solid C favoured", "225 to 650 °C": "self-limited growth"}, "°C": [100, 150, 200, 250, 300, 350, 400], "Rh in a cycle": [0, 0, 0, 0.94, 2.5, 2.3, 2.0], "Rh from the precursor alone, with no sink for its carbon": [0, 0, 0, 0, 0, 0, 0], "Rh from the precursor alone, if its residues can form solids, and its carbon graphite, with no barrier": [0, 0, 0.0051, 0.0054, 3.4, 6.0, 91], "C left in broken ligands by its first dose": [19, 19, 19, 19, 18, 17, 16], "at_200_°C_where_the_cycles_give_no_growth": {"left_on_each_nm2": {"O*": 8.3, "CCHCHCHC*": 2.8, "CCHCHC*": 0.97}, "most_limiting_step": "CCHCHCHC* → CHCHCHC* + C*, in the dose and purge of H2O. Its barrier on the bare face is 1.26 eV. Made ten times faster both ways, it raises the growth a few cycles later from 0.00032 to 0.0038, the most of 22 tried that pile up no residue. Over the last 20 of 200 more cycles the mean growth is 0.0015 with that haste, and 0.0003 without."}}, "r²SCAN+rVV10": {"outcomes": {"50 °C": "no growth of Rh", "75 to 250 °C": "no growth of Rh, with solid C favoured", "275 to 650 °C": "self-limited growth"}, "°C": [100, 150, 200, 250, 300, 350, 400], "Rh in a cycle": [0, 0, 0.0061, 0, 1.5, 2.5, 2.4], "Rh from the precursor alone, with no sink for its carbon": [0, 0, 0, 0, 0, 0, 0], "Rh from the precursor alone, if its residues can form solids, and its carbon graphite, with no barrier": [0, 0, 0.0057, 0, 0.012, 3.5, 4.3], "C left in broken ligands by its first dose": [21, 21, 22, 20, 19, 18, 16], "at_250_°C_where_the_cycles_give_no_growth": {"left_on_each_nm2": {"O*": 8.4, "CCHCHCHC*": 3.2, "CCHCHC*": 0.53}, "most_limiting_step": "CCHCHCHC* → CHCHCHC* + C*, in the dose and purge of H2O. Its barrier on the bare face is 1.39 eV. Made ten times faster both ways, it raises the growth a few cycles later from 0.00047 to 0.0035, the most of 26 tried that pile up no residue. Over the last 20 of 200 more cycles the mean growth is 0.0028 with that haste, and 0.00052 without."}}, "optB88-vdW": {"outcomes": {"50 °C": "no growth of Rh", "75 to 200 °C": "no growth of Rh, with solid C favoured", "225 to 650 °C": "self-limited growth"}, "°C": [100, 150, 200, 250, 300, 350, 400], "Rh in a cycle": [0, 0, 0, 1.4, 2.7, 2.8, 2.7], "Rh from the precursor alone, with no sink for its carbon": [0, 0, 0, 0, 0, 0, 0], "Rh from the precursor alone, if its residues can form solids, and its carbon graphite, with no barrier": [0, 0, 0.0068, 0, 3.7, 5.2, 60], "still_changing_in_the_last_cycle": "175 °C", "C left in broken ligands by its first dose": [19, 19, 19, 19, 19, 18, 18], "at_200_°C_where_the_cycles_give_no_growth": {"left_on_each_nm2": {"O*": 8.5, "CCHCHC*": 4.1, "CCHCHCHC*": 0.43}, "most_limiting_step": "CCHCHCHC* → CHCHCHC* + C*, in the dose and purge of H2O. Its barrier on the bare face is 1.26 eV. Made ten times faster both ways, it raises the growth a few cycles later from 0.00014 to 0.00087, the most of 25 tried that pile up no residue. Over the last 20 of 200 more cycles the mean growth is 0.00031 with that haste, and 0.00013 without."}}, "RPBE": {"outcomes": {"50 to 650 °C": "no growth of Rh"}, "°C": [100, 150, 200, 250, 300, 350, 400], "Rh in a cycle": [0, 0, 0, 0, 0, 0, 0], "Rh from the precursor alone, with no sink for its carbon": [0, 0, 0, 0, 0, 0, 0], "Rh from the precursor alone, if its residues can form solids, and its carbon graphite, with no barrier": [0, 0, 0, 0, 0, 0, 0], "C left in broken ligands by its first dose": [0, 0, 0, 0, 0, 0.0074, 0.014], "at_400_°C_where_the_cycles_give_no_growth": {"left_on_each_nm2": {"O*": 7.8}, "most_limiting_step": "Rh(EtCp)(chd)* → Rh(cyclo[C(CHCH3)CHCHCHCH])(chd)* + H*, in the dose and purge of Rh(EtCp)(chd). Its barrier on the bare face is 0.38 eV. Made ten times faster both ways, it raises the growth a few cycles later from 0.002 to 0.0094, the most of 33 tried that pile up no residue. Over the last 20 of 200 more cycles the mean growth is 0.0094 with that haste, and 0.002 without."}}, "rev-vdW-DF2, if every adsorbate crowds every other": {"50 to 475 °C": "no growth of Rh, with solid C favoured", "500 to 525 °C": "self-limited growth, with solid C favoured", "550 to 650 °C": "self-limited growth"}}, "one_simulated_cycle": {"about": "Cycle 4 of rev-vdW-DF2's simulation at 325 °C, on each nm². Only the largest amounts are given.", "doses": [{"dose": "Rh(EtCp)(chd)", "gases_given_off_less_taken_up": {"H2O(g)": 7.2, "H2(g)": 2.9, "Rh(EtCp)(chd)(g)": -2.5, "C6H6(g)": 2.4, "CO(g)": 0.7, "CO2(g)": 0.11}, "left_after_its_purge": {"C*": 2.8, "CCHCHCHC*": 1.0, "CCHCHC*": 0.89, "CCHCHCC*": 0.74, "CHC*": 0.51, "O*": 0.27}}, {"dose": "H2O", "gases_given_off_less_taken_up": {"H2(g)": 44, "H2O(g)": -41, "CO2(g)": 16}, "left_after_its_purge": {"O*": 8.3}}]}, "simulated_window_up_to_400_°C": {"rev-vdW-DF2": "225 to 400 °C", "r²SCAN+rVV10": "275 to 400 °C", "optB88-vdW": "225 to 400 °C", "RPBE": "none", "agreement": "The functionals disagree on whether there is one.", "rev-vdW-DF2, if every adsorbate crowds every other": "none", "what the precursor's own deposition leaves of each window if its carbon can also become graphite with no barrier": {"rev-vdW-DF2": "225 to 250 °C", "r²SCAN+rVV10": "275 to 300 °C", "optB88-vdW": "225 to 250 °C"}, "caveat": "Within rev-vdW-DF2's window, a long dose of the precursor by itself favours solid C. It might go on decomposing on that solid, which the model can't show, so a real window may end far lower.", "solids_within_a_cycle": "At 325 °C rev-vdW-DF2 favours solid C after Rh(EtCp)(chd), by 0.63 eV an atom. The model keeps such atoms on top, for another dose to remove, so a real film may be less pure, or that solid."}}